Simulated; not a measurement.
{"formula": "SrSc2S4", "space_group": "Pnma", "property": "point defect", "of": {"defect": "interstitial Sc"}, "method": {"name": "r²SCAN supercell at one k-point, searched from several starting structures in PBEsol, corrected for its size, and set against HSE06's band edges", "program": "VASP 6.6.1, with our DFT code for the band edges and the permittivity, and pydefect 0.10.1 for the correction", "known_error": "This sort of defect wasn't checked systematically, but donors' levels deeper than 0.1 eV were 0.4 eV from measured ones on average, and anion vacancies' 0.6 eV; formation energies were 0.5 eV off for Schottky and Frenkel pairs, nearly all in halides, and a like calculation of neutral oxygen vacancies was 0.8 eV off."}, "notes": ["Charges from +3 to +1 were calculated, in a supercell of 84 atoms whose images lie 11.4 Å apart. There, at one mean-value k-point, away from Γ, VASP relaxed ten defect structures with PBEsol, and then, with r²SCAN, the best at each charge that the defect held. A relaxation stops, often at its first step in the second functional, once it is predicted to gain under 4 meV more in the first or 8 meV in the second, and that gain is counted. One that runs out of steps may have up to 50 meV left. The size correction (after Kumagai and Oba) uses a static permittivity of 15.1 to 18.8 by axis.", "Where Sc has a partly filled d or f shell, its levels are less sure, since r²SCAN misplaces such a shell.", "Each charge's spin was chosen at a k-point that splits degenerate levels, and in PBEsol unless another came close there, so a higher one may be the true one. Only its likeliest places were calculated, so a lower one may have been missed. Only the nearest neighbours are listed, so longer bonds may be left out.", "The remaining notes are on the crystal's structure and ground state.", "The gap in r²SCAN is typically 20 to 30% too narrow, by our tests."], "caution": "Some of these results are doubtful; see the notes after them.", "structure": {"cell": {"a": 11.692, "b": 3.793, "c": 13.707}, "sites": [["Sr", "4c", 0.2392, 0.25, 0.1661], ["Sc", "4c", 0.0598, 0.25, 0.3903], ["Sc", "4c", 0.0811, 0.25, 0.9014], ["S", "4c", 0.0863, 0.25, 0.5747], ["S", "4c", 0.2964, 0.25, 0.8398], ["S", "4c", 0.3777, 0.25, 0.5269], ["S", "4c", 0.4721, 0.25, 0.2844]], "relaxed_in": "r²SCAN", "starting_structure": "a measured one from the Crystallography Open Database"}, "values": {"host_band_gap_eV": 2.33, "stable_charges": [3, 2, 1, 0], "further_charges_may_be_stable": true, "transition_levels": [{"charges": "+3/+2", "above_valence_band_eV": 1.45, "below_conduction_band_eV": 0.88}, {"charges": "+2/+1", "above_valence_band_eV": 2.07, "below_conduction_band_eV": 0.26}, {"charges": "+1/0", "above_valence_band_eV": null, "below_conduction_band_eV": null}], "formation_energy_with_fermi_level_at_valence_band_top_eV": {"+3": -2.03, "+2": -0.58, "+1": 1.49, "0": null}, "formation_energy_with_fermi_level_in_mid_gap_eV": 1.47, "growth_for_these_energies": {"favours_the_defect": "most", "chemical_potentials_from_elements_at_0_K_eV": {"Sc": -1.82}, "in_equilibrium_with": ["solid SrS from the Materials Project", "solid Sc₅S₆ from Alexandria"]}, "opposite_growth": {"chemical_potentials_from_elements_at_0_K_eV": {"Sc": -5.63}, "in_equilibrium_with": ["elemental S", "solid SrS from the Materials Project"], "adds_to_formation_energy_eV": 3.81}, "unpaired_electrons": {"+3": 0, "+2": 1, "+1": 2}, "capture_of_a_carrier": {"charge_before": 2, "captures": "hole", "zero_phonon_line_eV": 1.45, "relaxation_energy_eV": 0.49, "mean_phonon_energy_meV": 41, "huang_rhys_factor": 11.7, "classical_barrier_to_nonradiative_capture_eV": 0.47, "emission_peak_if_radiative_eV": 0.96, "emission_width_at_300_K_eV": 0.41}}, "ground_state": {"method": "r²SCAN", "program": "our DFT code", "energy_above_hull_meV_per_atom": 0, "magnetic_order": "none"}, "notes_on_the_results": {"notes": ["Aligned by the mean electrostatic potential, HSE06's valence-band top lies 0.34 eV below r²SCAN's, and its conduction-band bottom 0.26 eV above r²SCAN's, whose gap is 1.73 eV with the supercell's settings. Unless it is said below, a deep level stays put while those edges move, so its depth changes by that edge's shift.", "The level (+1/0) isn't given: a further electron may well be held like the one before it, but this method can't show how deeply. It isn't known whether the defect can turn negative.", "At a charge of +3, it has 4 S at 2.30 to 2.47 Å. At a charge of +2, with one unpaired electron and 86% of the atoms' spin on two Sc, it has 4 S at 2.36 to 2.53 Å and 1 Sc at 2.69 Å. At a charge of +1, with two unpaired electrons and 73% of the atoms' spin on four Sc, it has 4 S at 2.32 to 2.50 Å.", "From its element at 0 K, whatever else that would form, it costs 1.82 eV less.", "At a charge of +2 the defect can capture a hole from the valence-band top, which frees 1.45 eV. The atoms then move, by 1.8 amu^½ Å in mass-weighted distance, and give 0.49 eV to phonons, so the emission peaks at 0.96 eV. Of that relaxation, 0.15 eV is the correction for the cell's size, mostly for the ions' polarisation beyond it. The motion and its forces are only those within the cell. By the forces that set off that motion, the phonons' mean energy is 41 meV, and so the Huang–Rhys factor is 12. That makes the band 0.33 eV wide at half its height in the cold, and 0.41 eV at 300 K. The two states' parabolas cross 0.47 eV up, which is the classical barrier to capture without light. Any error in HSE06's gap passes into these energies. Stiff modes rule the phonons' mean energy, so the Huang–Rhys factor is a lower bound. In our tests in GaN, this method's emission peaks were 0.15 to 0.9 eV too low.", "These numbers aren't settled, and are only for information. With the Fermi level at the valence-band top, the formation energy came out at 3.79 eV or less at a charge of 0. A bound isn't a run's energy, but that of the next charge with a weakly bound carrier added.", "With the Fermi level less than 0.68 eV above the valence-band top its energy is below zero, so it would form until it had pushed the Fermi level back."]}, "run_times": {"this_property": ["Our DFT code, r²SCAN single point (28 atoms, 20 k-points): 49 s on 4 vCPUs (Intel Xeon Platinum 8259CL).", "Our DFT code, HSE06 single point with band energies (28 atoms, 24 k-points, bands at 2 k-points): 4.1 min on 32 vCPUs (AMD EPYC).", "Our DFT code, r²SCAN single point with band energies (28 atoms, 48 k-points, bands at 4 k-points): 11 s on 16 vCPUs (AMD EPYC).", "Our DFT code, r²SCAN DFPT Γ-point phonons, permittivity and Born charges with their ground state (28 atoms, 24 k-points, further k-points of its own for the field's response): 2.6 min on 16 vCPUs (AMD EPYC).", "pydefect, finite-size charge corrections, 15 runs: 2 to 3 s each on 4 vCPUs (AMD EPYC), summing to 34 s.", "Its runs, timed or not, include those on the perfect crystal, and any on an element, but not those behind its hull of competing phases."]}}